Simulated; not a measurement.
{"formula": "Zr5Ti7O24", "space_group": "P2", "property": "large polarons", "method": {"name": "r²SCAN, by Fröhlich's model and Feynman's solution of it, from the band masses, the Born charges and the vibrations at Γ", "program": "dft", "known_error": "In our tests on six simple semiconductors and halides, the electrons' coupling lay within 20% of the value that follows from measurements in five (listed by Devreese, arXiv:cond-mat/0004497) and was half of it in CuCl (whose measured phonon we took from memory), and holes, edges of d or f bands and compounds of Pb, Bi or Po weren't tested."}, "notes": ["Masses are in electron masses, at the polar phonons' energy from each band edge, and α is the Fröhlich coupling. The model leaves out short-range forces, which can trap a carrier whatever its α.", "Here k is in the reciprocal vectors of the cell that is given.", "The remaining notes are on the crystal's structure and ground state.", "In a wide-gap oxide of Ti, V, Nb, Ta, Mo or W, the gap in r²SCAN is typically 0 to 15% below the measured edge of absorption, by our tests."], "caution": "Some of these results are doubtful; see the notes after them.", "structure": {"cell": {"a": 4.804, "b": 5.488, "c": 14.972, "beta": 92.28}, "sites": [["Zr", "1a", 0, 0, 0], ["Zr", "1b", 0, 0.4078, 0.5], ["Zr", "1c", 0.5, 0.4903, 0], ["Zr", "2e", 0.0207, 0.9733, 0.3349], ["Ti", "1d", 0.5, 0.8621, 0.5], ["Ti", "2e", 0.024, 0.382, 0.1716], ["Ti", "2e", 0.4742, 0.5033, 0.6698], ["Ti", "2e", 0.4783, 0.8814, 0.834], ["O", "2e", 0.1919, 0.3035, 0.9349], ["O", "2e", 0.197, 0.0775, 0.7815], ["O", "2e", 0.2201, 0.2861, 0.6152], ["O", "2e", 0.2209, 0.5853, 0.7682], ["O", "2e", 0.2464, 0.0836, 0.4479], ["O", "2e", 0.2574, 0.3019, 0.276], ["O", "2e", 0.2423, 0.7638, 0.5922], ["O", "2e", 0.2741, 0.0939, 0.1084], ["O", "2e", 0.2714, 0.588, 0.113], ["O", "2e", 0.2812, 0.7942, 0.9378], ["O", "2e", 0.2915, 0.5891, 0.4279], ["O", "2e", 0.3386, 0.8048, 0.2728]], "relaxed_in": "r²SCAN", "starting_structure": "a calculated one from the Alexandria database"}, "values": {"electron_frohlich_coupling": 6.49, "electron_polaron_binding_meV": null, "electron_polaron_mass_m_e": null, "hole_frohlich_coupling": 3.16, "hole_polaron_binding_meV": 241, "hole_polaron_mass_m_e": 4.5, "mean_longitudinal_polar_phonon_meV": 73}, "ground_state": {"method": "r²SCAN", "program": "dft", "energy_above_hull_meV_per_atom": 27, "magnetic_order": "none"}, "notes_on_the_results": {"notes": ["ε∞ is 5.72 and ε₀ is 61.8, and 1/ε∞ − 1/ε₀, as a mean over directions, is 0.156. The longitudinal polar modes that screen most lie between 31 and 102 meV. One mean stands for them only roughly.", "Electrons, at Γ: the conductivity mass is 9.2, and α uses ⟨√m⟩² = 8.1. Summed over the polar modes, α is 6.49, and with a mean phonon of 72 meV the length √(ħ/2mω) is 2.5 Å. The polaron is bound by 534 meV, and its mass is 130. With the band's anisotropy, the coupling adds to the polaron's mass, to first order, as α = 7.94 would in a round band. By direction and band, the masses run from about 2.7 to 22 or more, so one mass stands for them only roughly. The polaron's binding and mass count as no value, since so strongly coupled a carrier may well trap itself and hop, which a large polaron's model doesn't describe. Many carriers would lie further from the edge than the band was followed, so the conductivity mass and the polaron's mass are rough. Another valley at a point near k = (0.49, 0.5, −0.27), 0.12 eV further from the gap, is left out.", "Holes, at Γ: the conductivity mass is 2.3, and α uses ⟨√m⟩² = 2.0. Summed over the polar modes, α is 3.16, and with a mean phonon of 73 meV the length √(ħ/2mω) is 5.2 Å. The polaron is bound by 241 meV, and its mass is 4.5. So heavy a carrier, with so short a length, may really be a small polaron, which this model doesn't describe.", "Each band within 0.12 eV of an edge is calculated out to 0.4 Å⁻¹ from it, and interpolated smoothly between the calculated directions. The conductivity mass is from the carriers' mean squared speed in those bands, by Boltzmann's weights. Their kT is set to two fifths of the phonons' energy, so that a parabolic band's current would be carried at that energy.", "For the coupling and the range of masses, a band is taken as a parabola in each direction, which understates α and the polaron's mass where it flattens further out. Where it doesn't reach the phonons' energy, the parabola is fitted where it comes nearest to that, and is rough. In the coupling, a split-off band counts by its Boltzmann factor at 300 K, or is left out if it's over 0.04 eV away and flat in some direction. A polaron's mass is the conductivity mass times the factor that Feynman's whole solution gives for the ellipsoid that best fits its band.", "In this method a strain lowers the structure's energy, so it is mechanically unstable, and these values are for it undistorted.", "The remaining notes are on the crystal's structure and ground state.", "Another structure of this formula, one from the Materials Project in space group Pc, lies 13 meV per atom below the crystal."]}, "run_times": {"this_property": ["r²SCAN DFPT Γ-point phonons, permittivity and Born charges with their ground state (36 atoms, 24 k-points, further k-points of its own for the field's response): 2.1 min on 16 vCPUs (AMD EPYC).", "r²SCAN DFPT Γ-point phonons with their ground state (36 atoms, 100 k-points): 4.2 min on 16 vCPUs (AMD EPYC).", "r²SCAN single point with band energies, 4 runs (36 atoms, 24 k-points): from 8 s (bands at 16 k-points) to 28 s (bands at 105 k-points) on 16 vCPUs, summing to 64 s.", "Together these used 2.0 vCPU-hours."]}}